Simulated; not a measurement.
{"series": "Core levels after adsorption of SiH3(NSi2H6) on hydroxylated amorphous oxides", "what_changes": "the oxide", "about": "These values are gathered from the members' own records, and the series may have further members that aren't given here. A pair of members is compared in the methods that have both. The methods disagree on it if two put it in opposite orders, each by more than any stated margin, and it's otherwise too close to tell if one is within that margin. Signs are counted likewise. A percentage is null where the mean size is within the margin. Agreement between methods doesn't show that they're right.", "quantities": [{"quantity": "Si 2p3/2 binding energy from the clean face's vacuum level, in eV", "methods_and_checks": ["Plane-wave PAW DFT in VASP 6.6.1, as the difference of total energies with and without a core hole, corrected on a surface for the hole's periodic images. Each functional takes the same structure, which r²SCAN+rVV10 in our DFT code relaxed, mostly from a learned potential's proposal. Each element's binding energies are tied to one measured line, so the functionals' agreement on their size shows little, and it's their changes between members that test them. The runs have a frozen core, and on our test molecules r²SCAN's 2p shifts of Al, Si, P and S were on average 6 to 7% larger than all-electron PySCF's, by up to 0.6 eV, and some metals' were off by as large a share or more. A small shift whose initial- and final-state parts nearly cancel can be off by a larger one. A member with unlike atoms of an element gives the sort that its note names. Unless the quantity names an element, that atom can be of another element from one member to the next, as the one that binds comes first. Outside metals each face has its own zero, its vacuum level, so a change of binding energy between faces includes that of their potentials, and spectra wouldn't show it as it stands. Members can differ in their site and coverage, and their own records have the known errors."], "members": [{"member": "amorphous Al₂O₃ with 7.2 OH per nm²", "note": "2p3/2 of Si in SiH3(NSi2H6) (which has no bond to the surface), bonded to 3 H and N; its sort is unchecked against measurements", "r²SCAN": 105.84, "HSE06": 105.86, "PBEsol": 105.71}, {"member": "amorphous InGaZnO₄ with 6.9 OH per nm²", "note": "2p3/2 of Si in SiH3(NSi2H6), bonded to 3 H and N, and to O of the surface; its sort is unchecked against measurements", "r²SCAN": 105.77, "HSE06": 105.85, "PBEsol": 105.59}], "agreement": {"margin": 0.1, "all methods": {"on_each_member's_sign": {"agree": 2, "disagree": 0}, "on_each_pair's_order": {"agree": 0, "disagree": 0, "too_close_to_tell": 1}}, "HSE06 against r²SCAN": {"on_each_member's_sign": {"agree": 2, "disagree": 0}, "on_each_pair's_order": {"agree": 0, "disagree": 0, "too_close_to_tell": 1}, "mean_difference": 0.05, "mean_absolute_difference_as_percent_of_the_mean_size": 0.0, "mean_absolute_difference_in_changes_between_members_as_percent_of_their_mean_size": null}, "PBEsol against r²SCAN": {"on_each_member's_sign": {"agree": 2, "disagree": 0}, "on_each_pair's_order": {"agree": 0, "disagree": 0, "too_close_to_tell": 1}, "mean_difference": -0.155, "mean_absolute_difference_as_percent_of_the_mean_size": 0.1, "mean_absolute_difference_in_changes_between_members_as_percent_of_their_mean_size": null}}}, {"quantity": "shift from free SiH3(NSi2H6)'s Si bonded to 3 H and N, in eV", "methods_and_checks": ["Plane-wave PAW DFT in VASP 6.6.1, as the difference of total energies with and without a core hole, corrected on a surface for the hole's periodic images. Each functional takes the same structure, which r²SCAN+rVV10 in our DFT code relaxed, mostly from a learned potential's proposal. Each element's binding energies are tied to one measured line, so the functionals' agreement on their size shows little, and it's their changes between members that test them. The runs have a frozen core, and on our test molecules r²SCAN's 2p shifts of Al, Si, P and S were on average 6 to 7% larger than all-electron PySCF's, by up to 0.6 eV, and some metals' were off by as large a share or more. A small shift whose initial- and final-state parts nearly cancel can be off by a larger one. A member with unlike atoms of an element gives the sort that its note names. Unless the quantity names an element, that atom can be of another element from one member to the next, as the one that binds comes first. Outside metals each face has its own zero, its vacuum level, so a change of binding energy between faces includes that of their potentials, and spectra wouldn't show it as it stands. Members can differ in their site and coverage, and their own records have the known errors."], "members": [{"member": "amorphous Al₂O₃ with 7.2 OH per nm²", "note": "2p3/2 of Si in SiH3(NSi2H6) (which has no bond to the surface), bonded to 3 H and N; counted from free SiH3(NSi2H6)'s Si bonded to 3 H and N; its sort is unchecked against measurements", "r²SCAN": -1.31, "HSE06": -1.29, "PBEsol": -1.39}, {"member": "amorphous InGaZnO₄ with 6.9 OH per nm²", "note": "2p3/2 of Si in SiH3(NSi2H6), bonded to 3 H and N, and to O of the surface; counted from free SiH3(NSi2H6)'s Si bonded to 3 H and N; its sort is unchecked against measurements", "r²SCAN": -1.38, "HSE06": -1.3, "PBEsol": -1.51}], "agreement": {"margin": 0.1, "all methods": {"on_each_member's_sign": {"agree": 2, "disagree": 0}, "on_each_pair's_order": {"agree": 0, "disagree": 0, "too_close_to_tell": 1}}, "HSE06 against r²SCAN": {"on_each_member's_sign": {"agree": 2, "disagree": 0}, "on_each_pair's_order": {"agree": 0, "disagree": 0, "too_close_to_tell": 1}, "mean_difference": 0.05, "mean_absolute_difference_as_percent_of_the_mean_size": 3.7, "mean_absolute_difference_in_changes_between_members_as_percent_of_their_mean_size": null}, "PBEsol against r²SCAN": {"on_each_member's_sign": {"agree": 2, "disagree": 0}, "on_each_pair's_order": {"agree": 0, "disagree": 0, "too_close_to_tell": 1}, "mean_difference": -0.105, "mean_absolute_difference_as_percent_of_the_mean_size": 7.8, "mean_absolute_difference_in_changes_between_members_as_percent_of_their_mean_size": null}}}, {"quantity": "N 1s binding energy from the clean face's vacuum level, in eV", "methods_and_checks": ["Plane-wave PAW DFT in VASP 6.6.1, as the difference of total energies with and without a core hole, corrected on a surface for the hole's periodic images. Each functional takes the same structure, which r²SCAN+rVV10 in our DFT code relaxed, mostly from a learned potential's proposal. Each element's binding energies are tied to one measured line, so the functionals' agreement on their size shows little, and it's their changes between members that test them. The runs have a frozen core, and on our test molecules r²SCAN's 2p shifts of Al, Si, P and S were on average 6 to 7% larger than all-electron PySCF's, by up to 0.6 eV, and some metals' were off by as large a share or more. A small shift whose initial- and final-state parts nearly cancel can be off by a larger one. A member with unlike atoms of an element gives the sort that its note names. Unless the quantity names an element, that atom can be of another element from one member to the next, as the one that binds comes first. Outside metals each face has its own zero, its vacuum level, so a change of binding energy between faces includes that of their potentials, and spectra wouldn't show it as it stands. Members can differ in their site and coverage, and their own records have the known errors."], "members": [{"member": "amorphous Al₂O₃ with 7.2 OH per nm²", "note": "1s of N in SiH3(NSi2H6) (which has no bond to the surface), bonded to 3 Si; its sort is unchecked against measurements", "r²SCAN": 402.61, "HSE06": 402.63, "PBEsol": 402.68}, {"member": "amorphous InGaZnO₄ with 6.9 OH per nm²", "note": "1s of N in SiH3(NSi2H6), bonded to 3 Si; its sort is unchecked against measurements", "r²SCAN": 402.2, "HSE06": 402.27, "PBEsol": 402.28}], "agreement": {"margin": 0.1, "all methods": {"on_each_member's_sign": {"agree": 2, "disagree": 0}, "on_each_pair's_order": {"agree": 1, "disagree": 0}}, "HSE06 against r²SCAN": {"on_each_member's_sign": {"agree": 2, "disagree": 0}, "on_each_pair's_order": {"agree": 1, "disagree": 0}, "mean_difference": 0.045, "mean_absolute_difference_as_percent_of_the_mean_size": 0.0, "mean_absolute_difference_in_changes_between_members_as_percent_of_their_mean_size": 12.2}, "PBEsol against r²SCAN": {"on_each_member's_sign": {"agree": 2, "disagree": 0}, "on_each_pair's_order": {"agree": 1, "disagree": 0}, "mean_difference": 0.075, "mean_absolute_difference_as_percent_of_the_mean_size": 0.0, "mean_absolute_difference_in_changes_between_members_as_percent_of_their_mean_size": 2.4}}}, {"quantity": "shift from free SiH3(NSi2H6)'s N bonded to 3 Si, in eV", "methods_and_checks": ["Plane-wave PAW DFT in VASP 6.6.1, as the difference of total energies with and without a core hole, corrected on a surface for the hole's periodic images. Each functional takes the same structure, which r²SCAN+rVV10 in our DFT code relaxed, mostly from a learned potential's proposal. Each element's binding energies are tied to one measured line, so the functionals' agreement on their size shows little, and it's their changes between members that test them. The runs have a frozen core, and on our test molecules r²SCAN's 2p shifts of Al, Si, P and S were on average 6 to 7% larger than all-electron PySCF's, by up to 0.6 eV, and some metals' were off by as large a share or more. A small shift whose initial- and final-state parts nearly cancel can be off by a larger one. A member with unlike atoms of an element gives the sort that its note names. Unless the quantity names an element, that atom can be of another element from one member to the next, as the one that binds comes first. Outside metals each face has its own zero, its vacuum level, so a change of binding energy between faces includes that of their potentials, and spectra wouldn't show it as it stands. Members can differ in their site and coverage, and their own records have the known errors."], "members": [{"member": "amorphous Al₂O₃ with 7.2 OH per nm²", "note": "1s of N in SiH3(NSi2H6) (which has no bond to the surface), bonded to 3 Si; counted from free SiH3(NSi2H6)'s N bonded to 3 Si; its sort is unchecked against measurements", "r²SCAN": -1.26, "HSE06": -1.24, "PBEsol": -1.33}, {"member": "amorphous InGaZnO₄ with 6.9 OH per nm²", "note": "1s of N in SiH3(NSi2H6), bonded to 3 Si; counted from free SiH3(NSi2H6)'s N bonded to 3 Si; its sort is unchecked against measurements", "r²SCAN": -1.67, "HSE06": -1.6, "PBEsol": -1.73}], "agreement": {"margin": 0.1, "all methods": {"on_each_member's_sign": {"agree": 2, "disagree": 0}, "on_each_pair's_order": {"agree": 1, "disagree": 0}}, "HSE06 against r²SCAN": {"on_each_member's_sign": {"agree": 2, "disagree": 0}, "on_each_pair's_order": {"agree": 1, "disagree": 0}, "mean_difference": 0.045, "mean_absolute_difference_as_percent_of_the_mean_size": 3.1, "mean_absolute_difference_in_changes_between_members_as_percent_of_their_mean_size": 12.2}, "PBEsol against r²SCAN": {"on_each_member's_sign": {"agree": 2, "disagree": 0}, "on_each_pair's_order": {"agree": 1, "disagree": 0}, "mean_difference": -0.065, "mean_absolute_difference_as_percent_of_the_mean_size": 4.4, "mean_absolute_difference_in_changes_between_members_as_percent_of_their_mean_size": 2.4}}}]}